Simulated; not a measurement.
{"property": "formation energy and charge levels of a defect in a 2D semiconductor or insulator", "host": "monolayer HfSe₂ (1T)", "formula": "HfSe2", "defect": "the atoms of NH on a site of Se", "symbol": "NH_Se", "series": ["Groups on a site of Se, in monolayer HfSe₂, with what is put in changing", "Monolayers with NH on the site of an anion, with the host changing"], "method": "Plane-wave PAW DFT in our DFT code, on a free-standing monolayer that repeats only in its plane, with no symmetry and no vibrations. r²SCAN+rVV10 made 83 rough relaxations in a cell of 36 sites at one k-point, from different sites, remade bonds, random moves and net spins, and from the lowest neutral shapes among 120 relaxations in a learned potential. The search had no starts from the learned potential PET-MAD. In 3,051 other cases its starts gave a neutral form over 0.1 eV (4% of a typical gap) below the other first starts' in 1.0%, and such a form of another defect in 2.4%. That test covered only neutral states. r²SCAN+rVV10 relaxed the lowest few at each charge in the main cell of 108 sites at Γ, and HSE06, which has no dispersion here, relaxed the lowest few of those, and each charge's shape at the next. r²SCAN+rVV10 also tried HSE06's lowest. rev-vdW-DF2 relaxed only r²SCAN+rVV10's lowest, or failing that HSE06's. Each of these three functionals has its own lattice, which is held. Forces were brought under 0.025 eV/Å. The charges from −2 to +2 were tried. The screened hybrid is a single point on HSE06's structure. It is r²SCAN with a share of exact exchange that follows the sheet's calculated screening, from 8% at short range to 100% at long range. Spin–orbit coupling is only in the values that name it, which are single points with any moment along the normal. Each listed charge's lowest state in the main cell was tested by our DFT code's search for lower electronic states. A charged cell is corrected to a lone defect by our own form of the dielectric-slab correction (after Komsa and others, Phys. Rev. X 4, 031044), with r²SCAN+rVV10's static polarisabilities and the far atoms' potentials.", "lab_check_and_known_error": "This kind missed its lab check for levels, sites and ionisation energies, and passed it for the type of doping. The levels were measured by tunnelling in Mo and W dichalcogenides on substrates, while these sheets are free, and are themselves uncertain by 0.1 to 0.35 eV. With spin–orbit shifts added, HSE06's one-electron levels missed 21 measured depths by 0.30 eV on average (14% of the gap, against a mark of 10%), mostly by being shallower, and ordered 87% of clearly different pairs rightly. Its charge transition levels missed 12 by 0.29 eV (15%), the screened hybrid's by 0.27 (14%), and both ordered only 55% rightly. HSE06 had the measured type of doping in 24 of 26 cases, and the site, shape or spin in 10 of 14, some of them measured on thicker crystals, and two hosts' ionisation energies missed by 3% on average. Before doubtful measurements were set aside those were 25 of 29, 10 of 15 and, for three hosts, 6%. No formation energy was checked against a measurement. In r²SCAN+rVV10, and mostly in Mo and W dichalcogenides, a cell about twice as large moved formation energies and levels by 0.02 eV on average (under 1% of the mean energy or gap), though a shallow carrier's can move by 0.2. In that functional VASP repeated 49 formation energies to 0.02 eV on average (0.7% of their mean size), and 99 levels to under 0.01 eV (0.3% of the gap). In 59 cases from across this kind, a search with three times the starts found an HSE06 state that was over 0.1 eV lower (4% of a typical gap) at 10 of 195 charges, by up to 0.85 eV, though at none in a Mo or W dichalcogenide.", "definitions": "A defect counts as named while its guests stay near their sites and no other atom leaves its own by most of a bond. Other defects of the same atoms, such as swaps, weren't searched in full. Charge transition levels are thermodynamic, between the lowest shapes and spins found at each charge, and include the weakly screened energy of charging a sheet in vacuum. Of the band gaps, only the screened hybrid's and G₀W₀'s have that energy too, so a level just beyond another method's edge (a negative depth) can be inside a free sheet's gap. The screened hybrid's depths can be a few tenths of an eV too large, as its gap is mostly wider than G₀W₀'s and lacks spin–orbit coupling. A substrate or a dielectric would narrow the gap, and make donors and acceptors shallower. A carrier spreads over the cell if its mean weight on the outer half of the atoms is over 60% of that on all. A charge that is only such a carrier isn't counted, and a method that doesn't hold a charge has no value for its levels. A defect that is positive at mid-gap acts as a donor, and one that is negative as an acceptor, while a neutral one may still be a deep trap. There two charges are given where a level lies within 0.1 eV, and a neutral defect's spread carrier counts as given up. The screening length is 2π times the in-plane polarisability. One-electron levels are Kohn–Sham eigenvalues above that method's valence band, aligned by the far atoms with no charge correction. They're among the ten bands on either side of the last filled one, less those that spread over the cell. Without spin or spin–orbit coupling each holds two electrons. HSE06's solid reservoirs have r²SCAN+rVV10's cells, which are scaled to its own minimum unless they hold layers, chains or molecules. In a limit that is rich in one of the host's elements, the monolayer sets the other's, and no further compound is considered. A method in which the monolayer is unstable against its elements has no such limits. Heights count from the bent sheet, and nearest atoms are in Å from the defect's middle, with z along the normal. Moments are Hirshfeld's. A small v is a vacancy.", "notes": ["In r²SCAN+rVV10 the level to the charge +2 lies well inside the valence band, and isn't listed.", "At the charge +1, r²SCAN+rVV10 didn't hold a further hole at the defect.", "At the charge -1, HSE06 didn't hold a further electron at the defect.", "In HSE06 the level to the charge -2 lies well inside the conduction band, and isn't listed."], "host_values": {"lattice_constants_Å": {"HSE06": [3.771], "r²SCAN+rVV10": [3.755], "rev-vdW-DF2": [3.75]}, "bonds_in_HSE06_Å": {"Hf–Se": [2.68]}, "band_gap_eV": {"HSE06": 1.36, "screened hybrid": 2.06, "r²SCAN+rVV10": 0.95, "rev-vdW-DF2": 0.57, "r²SCAN+rVV10 with spin–orbit coupling": 0.78, "G₀W₀ from r²SCAN, on HSE06's structure": 2.03}, "valence_band_from_the_vacuum_eV": {"HSE06": -6.14, "screened hybrid": -6.49, "r²SCAN+rVV10": -5.9, "rev-vdW-DF2": -5.69, "r²SCAN+rVV10 with spin–orbit coupling": -5.71}, "static_screening_length_in_r²SCAN+rVV10_Å": 133.8, "formation_energy_eV_per_formula_unit": {"HSE06": -4.65, "r²SCAN+rVV10": -4.4, "rev-vdW-DF2": -3.82}}, "formation_energy_when_neutral_eV": {"from N₂ gas, H₂ gas and solid Se (P3_121)": {"HSE06": -0.08, "r²SCAN+rVV10": -0.34, "rev-vdW-DF2": -0.36}, "on the two limits": "They are lower bounds, since a guest's own compounds with the host's elements may form first, which can raise them by several eV.", "Hf-rich, with N from N₂ gas and H from H₂ gas": {"HSE06": -2.41, "r²SCAN+rVV10": -2.54, "rev-vdW-DF2": -2.28}, "Se-rich, with N from N₂ gas and H from H₂ gas": {"HSE06": -0.08, "r²SCAN+rVV10": -0.34, "rev-vdW-DF2": -0.36}}, "charge_with_the_Fermi_level_at_mid_gap": {"HSE06": "0", "screened hybrid": "0", "r²SCAN+rVV10": "0", "rev-vdW-DF2": "0"}, "charges_stable_within_the_gap": {"HSE06": [0], "screened hybrid": [0]}, "charge_transition_levels": [], "agreement_of_the_methods": "HSE06, r²SCAN+rVV10 and rev-vdW-DF2 agree on the sign of the formation energy from the elements, and span 0.28 eV, or 78% of the largest. HSE06, screened hybrid, r²SCAN+rVV10 and rev-vdW-DF2 agree on its charge at mid-gap.", "states": [{"charge": 0, "method": "HSE06", "net_spin_μB": 0, "structure": "One N lies 0.78 Å inwards from a site of Se, with 1 H at 1.02 Å and 3 Hf at 2.19 Å. One H lies 0.24 Å outwards from a site of Se, with 1 N at 1.02 Å.", "Bader_charges_e": ["N -1.64", "H +0.40"], "one_electron_levels_in_the_gap_eV": {"HSE06": [], "r²SCAN+rVV10 with spin–orbit coupling": []}, "nearest_atoms": ["N 0.00 0.00 0.67", "H 0.00 0.00 1.69", "Hf 0.00 -2.04 -0.14", "Hf -1.77 1.02 -0.14", "Hf 1.76 1.02 -0.14", "Se -1.93 -1.12 -1.74", "Se 1.93 -1.12 -1.74", "Se 0.00 2.23 -1.74", "Se 1.83 -3.19 1.46", "Se 3.67 0.00 1.46", "Se 1.84 3.18 1.46", "Se -1.84 3.18 1.46", "Se -1.83 -3.19 1.46", "Se -3.68 0.00 1.46"]}], "lowest_neutral_shapes_of_the_search": [{"method": "r²SCAN+rVV10, roughly, in the small cell", "above_the_lowest_eV": 0.0, "net_spin_μB": 0, "structure": "One N lies 0.75 Å inwards from a site of Se, with 1 H at 1.03 Å and 3 Hf at 2.19 Å. One H lies 0.27 Å outwards from a site of Se, with 1 N at 1.03 Å."}, {"method": "r²SCAN+rVV10, roughly, in the small cell", "above_the_lowest_eV": 1.19, "net_spin_μB": 0, "structure": "One N lies 0.87 Å inwards and 0.06 Å sideways from a site of Se, with 3 Hf at 2.03 and 2.05 (×2) Å. One H lies 1.34 Å beyond the sheet's outer plane of atoms, in line with a site of Se along the normal, with 1 Se at 1.47 Å. Of the host's atoms, these have drawn together: Hf–Hf from 3.75 to 3.29 Å, Hf–Hf from 3.75 to 3.35 Å and Hf–Hf from 3.75 to 3.38 Å."}, {"method": "r²SCAN+rVV10, roughly, in the small cell", "above_the_lowest_eV": 1.41, "net_spin_μB": 0, "structure": "One N lies 1.02 Å inwards from a site of Se, with 1 H at 1.07 Å and 3 Hf at 2.17 Å. One H lies 2.09 Å inwards from a site of Se, with 1 N at 1.07 Å and 3 Hf at 2.18 Å."}, {"method": "r²SCAN+rVV10, roughly, in the small cell", "above_the_lowest_eV": 1.41, "net_spin_μB": 0, "structure": "One N lies 0.91 Å inwards and 0.05 Å sideways from a site of Se, with 3 Hf at 2.03 and 2.05 (×2) Å. One H lies 0.25 Å beyond the sheet's outer plane of atoms, with 1 Se at 1.51 Å and 1 Hf at 2.35 Å. Of the host's atoms, these have drawn together: Hf–Hf from 3.75 to 3.30 Å, Hf–Hf from 3.75 to 3.36 Å and Hf–Hf from 3.75 to 3.37 Å. Of the host's atoms, these have drawn apart: Hf–Se from 2.67 to 3.26 Å."}], "run_times": ["r²SCAN+rVV10 single point in our DFT code (36 atoms): 17 s on 4 vCPUs (AMD EPYC).", "r²SCAN+rVV10 rough relaxations of the search, up to eight in turn, in our DFT code, 16 runs (37 atoms): 53 to 1,257 s each on 4 vCPUs (AMD EPYC 9755).", "relaxations with a learned potential, and not DFT (37 atoms): 6 s on one shared H100.", "r²SCAN+rVV10 single point in our DFT code, 4 runs (108 to 109 atoms): 94 to 180 s each on 16 vCPUs (AMD EPYC, AMD EPYC 9755).", "r²SCAN+rVV10 relaxation in our DFT code, 9 runs (109 atoms): 239 to 907 s each on 16 vCPUs (AMD EPYC 9755, Intel Xeon 6975P-C).", "r²SCAN+rVV10 relaxation in our DFT code, in which at least one calculation stopped for want of memory (109 atoms): 538 s on 16 vCPUs (Intel Xeon 6975P-C).", "r²SCAN+rVV10 relaxation in our DFT code (109 atoms): 19 s on one H100.", "HSE06 single point in our DFT code (108 atoms): 19 s on one H100.", "HSE06 relaxation in our DFT code, 3 runs (109 atoms): 21 to 75 s each on one H100.", "HSE06 search for a lower electronic state in our DFT code, 2 runs (109 atoms): 84 to 87 s each on one H100.", "r²SCAN+rVV10 search for a lower electronic state in our DFT code, in which at least one calculation stopped for want of memory, 2 runs (109 atoms): 528 to 548 s each on 16 vCPUs (AMD EPYC 9755).", "r²SCAN+rVV10 search for a lower electronic state in our DFT code, 2 runs (109 atoms): 20 s each on one H100.", "screened hybrid single point in our DFT code (108 atoms): 45 s on one H200.", "screened hybrid single point with a search for a lower electronic state in our DFT code, 2 runs (109 atoms): 81 to 85 s each on one H100.", "rev-vdW-DF2 single point in our DFT code (108 atoms): 130 s on 16 vCPUs (AMD EPYC).", "rev-vdW-DF2 relaxation with a search for a lower electronic state in our DFT code, 2 runs (109 atoms): 229 to 269 s each on 16 vCPUs (AMD EPYC 9755).", "r²SCAN+rVV10 spin–orbit single point in our DFT code (108 atoms): 25 s on one H200.", "r²SCAN+rVV10 spin–orbit single point with a search for a lower electronic state in our DFT code, 2 runs (109 atoms): 35 to 39 s each on one H100."]}